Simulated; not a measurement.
{"formula": "LaHf2Rh2", "space_group": "I4/mmm", "property": "Bader charges", "method": {"name": "r²SCAN, with Bader's analysis of the density", "program": "our DFT code", "known_error": "In our tests on over 100 crystals, our DFT code's and VASP's mean charges of an element differed by 0.01 e in the median, and by about 0.3 e at most, in perchlorates, where our DFT code's match a calculation with all the electrons."}, "notes": ["A Bader charge is not an oxidation state: in a salt it's usually smaller, and in an alloy it also counts how the atoms share the space.", "Our own script averages the atoms' charges, and gives any maximum of the density on a bond between two like atoms of a non-metal or metalloid to those atoms.", "Electrons between the atoms, as in an electride, count as an atom's unless the density has a maximum there.", "The values leave out spin–orbit coupling."], "structure": {"cell": {"a": 4.511, "c": 10.951}, "sites": [["La", "2a", 0, 0, 0], ["Hf", "4d", 0, 0.5, 0.25], ["Rh", "4e", 0, 0, 0.3774]], "relaxed_in": "r²SCAN", "starting_structure": "a calculated one from the Alexandria database"}, "values": {"mean_charges_e": {"La": 1.39, "Hf": 1.28, "Rh": -1.97}, "mean_basin_volumes_Å3": {"La": 23.7, "Hf": 16.3, "Rh": 27.6}}, "ground_state": {"method": "r²SCAN", "program": "our DFT code", "energy_above_hull_meV_per_atom": 53, "magnetic_order": "none"}, "run_times": {"this_property": ["Our DFT code, r²SCAN single point with Bader charges (5 atoms, 864 k-points): 18 s on 4 vCPUs (AMD EPYC)."]}}